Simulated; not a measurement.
{"formula": "Sr2PdAlO6", "space_group": "I4/m", "property": "electric field gradients and quadrupole couplings", "method": {"name": "r²SCAN", "program": "dft", "known_error": "In our tests on 74 crystals, none a known magnet or with a U, 83 quadrupole couplings lay typically 10% from the measured ones, but small ones can be far off, and in four salts with nearly degenerate d orbitals Fe's Mössbauer splittings were mostly 1.6 to 3 times too large."}, "notes": ["The gradients are for atoms at rest. Vzz is the tensor's principal value of largest size. A coupling is the size of eQVzz/h, for the isotope's tabulated quadrupole moment Q (Stone, IAEA, INDC(NDS)-0833, 2021). A site's number counts its element's sites in the structure's order.", "The gradients are those of the magnetic state, whose order, uneven filling of the orbitals or slight distortion can give a site a gradient or an asymmetry that the structure's symmetry forbids. Where it makes a site's atoms differ, the largest is given. An NQR line leaves out the hyperfine field of that order, which would split it.", "The remaining notes are on the crystal's structure and ground state.", "Without a U, r²SCAN can turn an insulating oxide or halide with moments into a metal.", "r²SCAN can give a metal moments that are too large, or that the real one lacks, and can choose the wrong order."], "caution": "Some of these results are doubtful; see the notes after them.", "structure": {"cell": {"a": 5.438, "c": 7.762}, "sites": [["Sr", "4d", 0, 0.5, 0.25], ["Pd", "2a", 0, 0, 0], ["Al", "2b", 0, 0, 0.5], ["O", "4e", 0, 0, 0.2544], ["O", "8h", 0.2311, 0.2797, 0]], "relaxed_in": "r²SCAN", "starting_structure": "a calculated one from the Alexandria database"}, "values": {"sites": {"Sr": {"Vzz_1e21_V_per_m2": -1.7, "asymmetry": 0.0, "isotope": "87Sr", "quadrupole_coupling_size_MHz": 12.5, "highest_NQR_line_MHz": 2.09}, "Pd": {"Vzz_1e21_V_per_m2": null}, "Al": {"Vzz_1e21_V_per_m2": 0.36, "asymmetry": 0.0, "Vzz_axis": "along c (towards a neighbouring O)", "isotope": "27Al", "quadrupole_coupling_size_MHz": 1.28, "highest_NQR_line_MHz": 0.383}, "O1": {"Vzz_1e21_V_per_m2": 12.6, "asymmetry": 0.0, "isotope": "17O", "quadrupole_coupling_size_MHz": 7.78, "highest_NQR_line_MHz": 2.33}, "O2": {"Vzz_1e21_V_per_m2": 12.7, "asymmetry": 0.02, "isotope": "17O", "quadrupole_coupling_size_MHz": 7.84, "highest_NQR_line_MHz": 2.35}}}, "ground_state": {"method": "r²SCAN", "program": "dft", "energy_above_hull_meV_per_atom": 65, "magnetic_order": "ferromagnetic"}, "notes_on_the_results": {"notes": ["In 10²¹ V/m², Vzz comes out as +0.21 (asymmetry 0.00) at Pd. That isn't given as a value, since it's what is left of large parts that cancel, on which our codes have disagreed.", "By Löwdin's projections, Al's p orbital along the axis of Vzz holds 0.44 electrons, and the two across it 0.45 each on average. These counts move charge from anions to cations, so they compare only between sites with like neighbours, and to about 0.03 electron. In our tests an imbalance of under 0.2 electron followed the gradient poorly.", "At Sr, O1 and O2, a coarser mesh of k-points may change the gradient by up to a quarter, or by 0.04 × 10²¹ V/m² where it is small.", "The remaining notes are on the crystal's structure and ground state.", "The Pd ions lie on a symmetry axis and, by a rough count from the net moment, may have their d level partly filled. Uniform strains that split it led to no clearly lower state, but no run started from a Jahn–Teller distortion that alternates from ion to ion. So r²SCAN could have missed a gap that needs such a distortion, or an order of the orbitals or charges."]}, "run_times": {"this_property": ["r²SCAN single point with electric field gradients, 2 runs (10 atoms, spin-polarised): 21 s (12×12×12 k-mesh) and 58 s (15×15×15 k-mesh) on 16 vCPUs (AMD EPYC).", "r²SCAN single point (10 atoms, 1,024 k-points, spin-polarised): 21 s on 16 vCPUs (AMD EPYC).", "Together these used 27 vCPU-minutes."]}}